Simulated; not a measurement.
{"formula": "PtSi", "space_group": "Cmcm", "property": "orbital make-up of the electronic states", "method": {"name": "r²SCAN, with Löwdin's projections of the states", "program": "our DFT code", "known_error": "In our tests on 61 crystals, our DFT code and VASP agreed within 0.05 eV on a centre and 1 point on a share nine times in ten, but another choice of orbitals often changes a share by 10 to 60% of itself, and typically moves a centre by 0.1 eV, or by 0.3 for an early metal's d and 0.7 for a metal's p."}, "notes": ["Our DFT code projects the states on free atoms' orbitals, made orthogonal by Löwdin's method, and our own script averages over energy, so counts and shares are approximate.", "A shell's centre is the mean energy of the middle 80% of its filled states, over all its element's atoms, and its marks are the means around their 10% and 90% points. Its count includes its share of the bonds, so a formally empty shell has one too.", "Energies are from the Fermi level, and states are counted down to −12 eV, or −17 for Si 3p. A shell may have gaps between its marks, so its centre is a mean and needn't be a level. Weight in a distant band can pull a mark far out, and the centre too.", "Densities of states are of both spins, and are converged to about 5%, except beside narrow peaks and in dips. Those at the Fermi level are averaged over about 0.1 eV, so beside a steep edge they take in its tail.", "The rest of the states lies in shells that aren't named, such as most elements' outer s, or in no orbital, as between the atoms. Most metals' empty p shells aren't projected on, so their neighbours' counts and shares take in part of that weight.", "These states are calculated without spin–orbit coupling, which would split Pt 5d."], "structure": {"cell": {"a": 3.233, "b": 8.591, "c": 4.631}, "sites": [["Pt", "4c", 0, 0.1002, 0.25], ["Si", "4c", 0, 0.8049, 0.25]], "relaxed_in": "r²SCAN", "starting_structure": "a calculated one from the Alexandria database"}, "values": {"filled_shells": {"Pt 5d": {"electrons_per_atom": 9.0, "centre_eV": -4.14, "lower_mark_eV": -6.6, "upper_mark_eV": -2.0}, "Si 3p": {"electrons_per_atom": 2.7, "centre_eV": -4.43, "lower_mark_eV": -8.5, "upper_mark_eV": -0.7}}, "states_at_the_fermi_level_per_eV_per_atom": 0.27, "mean_states_per_eV_per_atom_in_ranges_from_the_fermi_level": {"−1.5 to 0 eV": 0.45, "−0.3 to 0 eV": 0.37, "0 to 0.3 eV": 0.24, "0 to 1.5 eV": 0.23}, "shares_at_the_fermi_level_percent": {"Si 3p": 51, "Pt 5d": 26, "the rest": 24}, "states_at_the_fermi_level_per_eV_per_atom_of_its_element": {"Pt 5d": 0.14, "Si 3p": 0.28}}, "ground_state": {"method": "r²SCAN", "program": "our DFT code", "energy_above_hull_meV_per_atom": 73, "magnetic_order": "none"}, "notes_on_the_results": {"notes": ["Within 1.5 eV of the Fermi level the density of states, per eV and atom and averaged over about 0.1 eV, is highest (0.69) at −1.35 eV. Within 1.5 eV of the Fermi level it is lowest (0.20) at +0.65 eV.", "The remaining notes are on the crystal's structure and ground state.", "The crystal lies 73 meV per atom above another structure of this formula, a measured one (COD 2106969) in space group Pnma."]}, "run_times": {"this_property": ["Our DFT code, r²SCAN single point with density of states (4 atoms, 1,152 k-points, 6,776-point k-mesh for the density of states): 12 s on 16 vCPUs (AMD EPYC)."]}}